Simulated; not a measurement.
{"material": "amorphous SiO₂/largely crystalline HfO₂ with an oxide layer of 50% La and 50% Ra", "family": "dipole layers between amorphous silica and largely crystalline hafnia", "design": {"dopant": "La", "codopant": "Ra", "share": 50}, "added_cations_1e14_per_cm2": {"La": 3.63, "Ra": 3.63}, "method": "Learned potentials made this structure. NEP89 quenched the two films, and PET-MAD relaxed them, and then, with every mass set to 25 u, melted the middle of the stack at 5000 K, held it at 3200 K for 4.5 ps, cooled it to 1400 K in 9 ps and then to 100 K, and relaxed it. r²SCAN at 500 eV (PAW, Γ point, dipole correction) then relaxed it for up to 12 steps, towards 0.12 eV/Å. Atoms tagged 0 stayed where the potentials put them, and those tagged 2 moved as one body. The undoped stacks' and crystalline oxides' values were calculated beforehand in the DFT code, with the same PAW files. A threshold shift is the vacuum step of a blank, which is the same stack with a layer of HfO₂, less this stack's.", "check_against_measurements": "This method missed its check: for six elements, differences between mean shifts were 0.32 V off, where 0.25 was allowed and predicting no change gives 0.44. That supports a large change's direction, and not its size. The other quantities are unchecked. No measured shift was compared for Ra.", "limits": "There is no silicon channel, gate metal or fixed charge, and the layer was put at the interface by hand. The potentials have no explicit long-range electrostatics. PET-MAD's energies favour large dipoles more than r²SCAN's do, so it probably exaggerates differences between layers. The slab's free faces can set its gap. The melt's height is fixed by an assumed volume for each oxide, which the added thickness mostly repeats.", "note": "This is one small glass. Its step scatters from glass to glass by 0.6 to 1.2 V, depending on the layer, so only the mean of many is a prediction. A state's shares are as the DFT code divides it among the atoms, and another division would give other shares.", "zero_of_the_shifts": "The blank only adds HfO₂ to HfO₂, which should shift nothing, yet its vacuum step lies 0.26 ± 0.05 V from that of the stack with no layer, for an unknown cause. So the zero of these shifts is unsure by about that much, and those from the blank were mostly more negative than the measured ones.", "threshold_shift_of_all_cells_V": {"mean": -1.103, "standard_error": 0.084, "cells": 127, "mean_from_the_stack_with_no_layer": -0.842}, "r2SCAN": {"vacuum_step_hafnia_less_silica_eV": 0.374, "slab_gap_eV": 3.584, "highest_filled_state_shares": {"O": 0.95, "Si": 0.0, "Hf": 0.04, "La": 0.0, "Ra": 0.0}, "lowest_empty_state_shares": {"O": 0.65, "Si": 0.13, "Hf": 0.02, "La": 0.04, "Ra": 0.16}, "threshold_shift_V": -1.39, "largest_force_left_eV_per_angstrom": 0.05, "dopants": {"La": {"effective_coordination_number": 4.94, "oxygen_bond_angstrom": 2.398, "share_of_its_oxygens_on_Si": 0.45, "share_of_its_oxygens_on_Hf": 0.55}, "Ra": {"effective_coordination_number": 5.09, "oxygen_bond_angstrom": 2.728, "share_of_its_oxygens_on_Si": 0.47, "share_of_its_oxygens_on_Hf": 0.53}}, "Si_O_Si_bridges": 43, "oxygens_on_one_Si": 10, "O_O_bonds": 0}, "structure_from_the_learned_potentials": {"cell_angstrom": [10.5, 10.5, 30.0], "elements": "O Si O O O Si Si Si Si O O Si O O O O Si O O O O O O Si O Si O O O O O Si O O O O Si O O Si O O Si O Si Si O O O Si Si Si Si O Si Si O Si O O O Si Si O O O O O O O O O O Hf O O O Hf Hf Hf O O O Hf O O O O Hf Hf Hf Hf O Hf Hf O O O O O Hf Hf O O O Hf Hf Hf O O O O O O O Hf O O O O O O O Hf O O Hf Hf Hf O O Hf O O O O Hf O O O O O O Hf O La O O O O O Ra Ra Ra O O O La O La La Ra", "tags": "100111011111110000011000110101110111101010111000010100011101000001110001222211122121211111112122112221212221222211121112211212122111221122112212111111111111111111", "positions_angstrom": [[7.355, 7.757, 11.288], [4.524, 10.298, 5.891], [1.972, 4.996, 6.437], [3.189, 10.199, 9.999], [2.924, 2.501, 10.181], [8.755, 0.561, 13.748], [3.104, 3.962, 7.007], [8.374, 6.48, 11.428], [6.059, 7.738, 10.245], [1.184, 8.343, 10.194], [7.735, 2.452, 16.39], [4.299, 8.394, 12.608], [9.131, 1.023, 12.249], [7.613, 5.099, 10.877], [4.598, 0.019, 7.529], [3.506, 0.895, 5.228], [0.924, 6.164, 6.902], [7.426, 4.479, 6.284], [9.435, 8.549, 8.601], [1.848, 2.524, 12.636], [6.577, 6.608, 9.158], [1.912, 10.171, 6.833], [0.801, 6.593, 8.472], [9.848, 1.529, 6.235], [5.852, 9.749, 15.461], [9.674, 5.332, 14.055], [3.828, 8.836, 5.667], [9.576, 1.664, 14.685], [4.62, 3.964, 6.34], [7.125, 0.803, 13.731], [1.751, 4.489, 10.74], [10.493, 7.595, 9.417], [3.237, 8.404, 8.186], [9.796, 6.2, 15.43], [0.622, 4.916, 13.563], [0.866, 0.047, 11.319], [5.653, 0.137, 14.136], [7.57, 10.186, 7.484], [10.125, 3.607, 16.361], [2.565, 8.672, 6.711], [8.795, 6.255, 12.972], [9.697, 3.078, 6.642], [8.928, 2.963, 15.484], [4.811, 7.524, 11.287], [2.023, 9.51, 10.91], [2.15, 1.126, 6.111], [9.974, 0.565, 7.548], [9.91, 5.659, 6.518], [6.497, 2.114, 6.871], [3.248, 4.114, 10.008], [7.138, 0.727, 6.301], [10.029, 0.893, 10.937], [8.919, 4.444, 6.99], [8.658, 4.427, 8.609], [4.135, 9.626, 8.814], [7.246, 5.084, 9.254], [5.565, 9.054, 9.43], [1.575, 2.84, 11.115], [6.092, 4.233, 8.486], [4.703, 1.39, 14.468], [2.488, 2.455, 7.007], [8.942, 10.105, 8.367], [6.124, 3.7, 6.943], [1.508, 7.546, 6.228], [8.492, 1.073, 5.456], [0.152, 2.328, 10.5], [9.0, 0.248, 9.86], [9.668, 6.745, 10.523], [3.309, 4.565, 8.472], [6.03, 0.002, 5.355], [0.724, 1.404, 5.378], [4.318, 4.691, 11.038], [3.556, 2.801, 22.954], [5.306, 3.918, 23.235], [0.059, 5.328, 22.753], [5.299, 5.289, 24.704], [1.803, 4.179, 21.14], [7.03, 0.414, 20.646], [7.118, 5.61, 20.58], [7.059, 1.335, 24.345], [7.057, 0.078, 22.763], [8.831, 4.247, 21.049], [1.805, 0.039, 24.717], [5.256, 3.015, 19.475], [7.053, 8.052, 22.946], [5.245, 4.241, 21.111], [0.111, 9.258, 19.204], [6.829, 9.549, 19.101], [1.951, 8.171, 19.369], [3.575, 0.338, 20.66], [0.104, 5.282, 20.682], [1.97, 2.575, 18.81], [3.544, 5.329, 22.754], [0.502, 5.552, 17.012], [8.81, 3.917, 23.238], [8.803, 5.292, 24.705], [0.407, 4.453, 18.783], [6.853, 4.352, 19.104], [8.811, 0.039, 24.715], [5.306, 0.04, 24.718], [5.304, 9.17, 23.245], [3.496, 5.498, 20.655], [3.553, 0.077, 22.761], [8.812, 1.404, 20.608], [0.058, 2.802, 22.956], [3.55, 6.58, 24.339], [1.807, 3.919, 23.242], [0.052, 0.32, 20.567], [0.058, 0.08, 22.757], [0.052, 8.054, 22.949], [5.31, 2.482, 24.765], [1.799, 7.732, 24.768], [2.111, 4.934, 16.258], [8.709, 9.404, 21.021], [1.881, 9.424, 21.084], [3.558, 1.332, 24.345], [3.452, 4.162, 19.127], [3.787, 1.565, 18.98], [5.325, 6.701, 20.986], [1.809, 2.482, 24.772], [5.304, 7.73, 24.767], [0.16, 1.477, 18.736], [6.738, 1.641, 18.935], [7.051, 6.582, 24.334], [2.155, 1.919, 16.939], [7.049, 5.328, 22.749], [5.273, 8.152, 19.623], [8.804, 9.17, 23.241], [0.058, 1.331, 24.345], [5.117, 3.184, 17.332], [3.597, 9.429, 19.069], [8.559, 8.353, 19.179], [7.06, 2.803, 22.951], [8.8, 7.732, 24.766], [9.096, 6.618, 20.13], [3.701, 6.906, 19.037], [1.802, 9.17, 23.242], [3.552, 8.053, 22.955], [5.26, 9.457, 21.147], [1.669, 6.667, 20.622], [1.803, 5.29, 24.716], [8.808, 2.482, 24.772], [8.841, 8.533, 17.248], [0.052, 6.584, 24.339], [6.878, 7.042, 18.986], [2.059, 2.954, 14.896], [3.813, 4.378, 14.101], [2.758, 8.846, 12.204], [9.158, 9.634, 14.303], [1.827, 1.437, 20.585], [5.29, 1.508, 20.989], [4.54, 5.481, 16.738], [0.288, 10.072, 16.626], [7.57, 7.851, 15.228], [4.196, 7.348, 13.799], [5.218, 9.708, 12.851], [1.176, 7.312, 17.676], [2.732, 5.717, 12.736], [8.579, 4.099, 14.314], [8.725, 2.883, 18.712], [5.343, 1.074, 17.017], [5.771, 3.307, 12.797]]}, "structure_after_r2SCAN": {"cell_angstrom": [10.5, 10.5, 30.0], "elements": "O Si O O O Si Si Si Si O O Si O O O O Si O O O O O O Si O Si O O O O O Si O O O O Si O O Si O O Si O Si Si O O O Si Si Si Si O Si Si O Si O O O Si Si O O O O O O O O O O Hf O O O Hf Hf Hf O O O Hf O O O O Hf Hf Hf Hf O Hf Hf O O O O O Hf Hf O O O Hf Hf Hf O O O O O O O Hf O O O O O O O Hf O O Hf Hf Hf O O Hf O O O O Hf O O O O O O Hf O La O O O O O Ra Ra Ra O O O La O La La Ra", "tags": "100111011111110000011000110101110111101010111000010100011101000001110001222211122121211111112122112221212221222211121112211212122111221122112212111111111111111111", "positions_angstrom": [[7.343, 7.833, 11.181], [4.524, 10.298, 5.891], [1.972, 4.996, 6.437], [3.169, 10.227, 9.966], [2.75, 2.572, 10.209], [8.462, 0.702, 13.694], [3.104, 3.962, 7.007], [8.324, 6.546, 11.391], [6.027, 7.761, 10.204], [1.171, 8.395, 10.146], [7.238, 2.683, 16.3], [4.235, 8.446, 12.575], [9.049, 1.101, 12.241], [7.578, 5.152, 10.855], [4.598, 0.019, 7.529], [3.506, 0.895, 5.228], [0.924, 6.164, 6.902], [7.426, 4.479, 6.284], [9.435, 8.549, 8.601], [1.507, 2.683, 12.624], [6.531, 6.618, 9.11], [1.912, 10.171, 6.833], [0.801, 6.593, 8.472], [9.848, 1.529, 6.235], [5.64, 10.036, 15.437], [9.378, 5.454, 14.08], [3.828, 8.836, 5.667], [9.191, 1.793, 14.715], [4.62, 3.964, 6.34], [6.854, 1.056, 13.566], [1.581, 4.579, 10.656], [10.488, 7.6, 9.421], [3.237, 8.404, 8.186], [9.38, 6.332, 15.441], [0.348, 5.063, 13.618], [0.807, 0.109, 11.269], [5.43, 0.335, 14.067], [7.57, 10.186, 7.484], [9.667, 3.778, 16.378], [2.565, 8.672, 6.711], [8.6, 6.402, 12.959], [9.697, 3.078, 6.642], [8.522, 3.104, 15.471], [4.781, 7.595, 11.249], [1.973, 9.578, 10.88], [2.15, 1.126, 6.111], [9.974, 0.565, 7.548], [9.91, 5.659, 6.518], [6.497, 2.114, 6.871], [3.113, 4.173, 10.029], [7.138, 0.727, 6.301], [9.937, 0.939, 10.935], [8.919, 4.444, 6.99], [8.658, 4.427, 8.609], [4.135, 9.626, 8.814], [7.231, 5.109, 9.242], [5.569, 9.083, 9.387], [1.369, 2.946, 11.084], [6.092, 4.233, 8.486], [4.386, 1.525, 14.32], [2.488, 2.455, 7.007], [8.942, 10.105, 8.367], [6.124, 3.7, 6.943], [1.508, 7.546, 6.228], [8.492, 1.073, 5.456], [-0.001, 2.366, 10.405], [8.939, 0.244, 9.852], [9.669, 6.766, 10.538], [3.309, 4.565, 8.472], [6.03, 0.002, 5.355], [0.724, 1.404, 5.378], [4.137, 4.775, 11.081], [2.894, 3.088, 22.953], [4.644, 4.204, 23.235], [-0.602, 5.614, 22.753], [4.638, 5.575, 24.704], [1.15, 4.447, 21.162], [6.387, 0.645, 20.636], [6.456, 5.827, 20.558], [6.397, 1.621, 24.344], [6.395, 0.365, 22.762], [8.159, 4.493, 21.048], [1.143, 0.325, 24.716], [4.604, 3.222, 19.448], [6.392, 8.338, 22.945], [4.596, 4.478, 21.087], [-0.543, 9.458, 19.221], [6.163, 9.77, 19.104], [1.291, 8.387, 19.385], [2.928, 0.566, 20.648], [-0.559, 5.521, 20.688], [1.345, 2.718, 18.719], [2.883, 5.615, 22.753], [0.021, 5.724, 17.06], [8.148, 4.203, 23.237], [8.141, 5.578, 24.704], [-0.228, 4.648, 18.811], [6.183, 4.574, 19.066], [8.15, 0.326, 24.714], [4.645, 0.326, 24.717], [4.642, 9.456, 23.244], [2.829, 5.694, 20.645], [2.891, 0.364, 22.76], [8.167, 1.647, 20.582], [-0.603, 3.088, 22.955], [2.888, 6.866, 24.338], [1.145, 4.206, 23.241], [-0.598, 0.544, 20.534], [-0.604, 0.366, 22.756], [-0.609, 8.34, 22.948], [4.648, 2.768, 24.764], [1.137, 8.019, 24.768], [1.638, 5.058, 16.369], [8.052, 9.664, 21.017], [1.226, 9.685, 21.087], [2.896, 1.619, 24.344], [2.795, 4.325, 19.133], [3.163, 1.741, 18.953], [4.685, 6.944, 21.026], [1.147, 2.768, 24.771], [4.642, 8.016, 24.766], [-0.483, 1.669, 18.703], [6.111, 1.858, 18.912], [6.39, 6.869, 24.333], [1.579, 1.955, 16.881], [6.387, 5.614, 22.749], [4.618, 8.363, 19.658], [8.143, 9.456, 23.24], [-0.603, 1.617, 24.344], [4.477, 3.324, 17.261], [2.946, 9.625, 19.083], [7.9, 8.568, 19.154], [6.399, 3.089, 22.95], [8.138, 8.018, 24.765], [8.443, 6.833, 20.095], [3.051, 7.098, 19.078], [1.14, 9.456, 23.241], [2.89, 8.339, 22.954], [4.607, 9.71, 21.152], [0.994, 6.905, 20.633], [1.141, 5.576, 24.715], [8.146, 2.769, 24.771], [8.205, 8.688, 17.258], [-0.61, 6.87, 24.338], [6.205, 7.253, 18.988], [1.674, 3.138, 14.938], [3.422, 4.566, 14.158], [2.683, 8.886, 12.169], [8.777, 9.756, 14.232], [1.189, 1.682, 20.535], [4.646, 1.76, 20.976], [4.069, 5.739, 16.82], [-0.243, 10.184, 16.596], [7.139, 7.938, 15.116], [4.125, 7.399, 13.763], [5.111, 9.776, 12.834], [0.597, 7.531, 17.665], [2.477, 5.831, 12.73], [8.26, 4.222, 14.243], [8.106, 3.108, 18.704], [4.807, 1.232, 16.99], [5.601, 3.574, 13.041]]}, "run_times": ["melt and quench of 2 cells with the learned potential PET-MAD, 64 runs (162 atoms): 2,928 to 5,736 s each on 4 vCPUs (AMD EPYC, Intel Xeon).", "r²SCAN relaxation, 128 runs (162 atoms): 255 to 2,929 s each on 16 vCPUs (AMD EPYC, Intel Xeon).", "HSE06 single point, 4 runs (162 atoms): 498 to 577 s each on 16 vCPUs (AMD EPYC)."]}